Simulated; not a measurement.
{"formula": "YbCdSn", "space_group": "P-62m", "property": "plasma frequency and Fermi velocity", "method": {"name": "r²SCAN", "program": "The DFT code and BoltzTraP2 26.3.1", "known_error": "In our tests on 28 metals, its plasma frequencies missed the measured ones by 13% in the median and were mostly too high, most of all in the magnets Fe and FeSn, at 1.7 and 2.6 times the measured."}, "notes": ["BoltzTraP2 interpolated the bands from 1220 irreducible k-points. The sums over the Fermi surface are at 300 K, without spin–orbit coupling. The plasma frequency is Drude's, unscreened. All electrons are taken to have one mean free path λ, which isn't calculated. Correlations that make electrons heavier are left out.", "The remaining notes are on the crystal's structure and ground state.", "r²SCAN binds trivalent Yb too weakly, by about 0.6 eV for each Yb atom beyond its usual error, and divalent YbCl₂ by 0.4, in our tests against measurement. It also puts Yb's filled 4f levels too high, which narrows the gap of a compound of divalent Yb or closes it."], "caution": "Some of these results are doubtful; see the notes after them.", "structure": {"cell": {"a": 7.598, "c": 4.629}, "sites": [["Yb", "3f", 0.4238, 0, 0], ["Cd", "3g", 0.7497, 0, 0.5], ["Sn", "1a", 0, 0, 0], ["Sn", "2d", "1/3", "2/3", 0.5]], "relaxed_in": "r²SCAN", "starting_structure": "a calculated one from the Materials Project"}, "values": {"plasma_frequency_eV": 0.92, "rms_fermi_velocity_1e5_m_per_s": 2.44, "resistivity_times_mean_free_path_1e-16_ohm_m2": 156, "lowest_plasma_frequency_eV": 0.84, "highest_plasma_frequency_eV": 1.07, "resistivity_times_mean_free_path_along_best_axis_1e-16_ohm_m2": 133, "resistivity_times_mean_free_path_along_worst_axis_1e-16_ohm_m2": 170}, "ground_state": {"method": "r²SCAN", "program": "dft", "energy_above_hull_meV_per_atom": 0, "magnetic_order": "none"}, "notes_on_the_results": {"notes": ["The plasma frequency is 0.84 eV in the ab plane and 1.07 along c, with a root mean square of 0.92. On their own k-mesh, these sums have 0.14 states per eV and atom at the Fermi level.", "The resistivity times λ is 170 × 10⁻¹⁶ Ω m² in the ab plane and 133 along c, with a harmonic mean of 156.", "In this method it has few carriers, whose number rests on a slight overlap of the bands, so these figures are only rough.", "The remaining notes are on the crystal's structure and ground state.", "The ground state's bands, in r²SCAN, touch or overlap only slightly, and that functional can close a real gap.", "Spin–orbit coupling takes the ground state's density of states at the Fermi level from 0.17 to 0.51 per eV per atom. So large a change may come from a sharp peak, and is then unreliable."]}, "run_times": {"this_property": ["r²SCAN single point with band energies (9 atoms, 243 k-points, bands at 42 k-points): 56 s on 4 vCPUs (AMD EPYC).", "r²SCAN single point with band energies, 8 runs (9 atoms, 243 k-points): from 33 s (bands at 96 k-points) to 4.6 min (bands at 1,220 k-points) on 16 vCPUs (AMD EPYC), summing to 11 min.", "BoltzTraP2, band interpolation and Boltzmann transport, 5 runs (9 atoms, 24 bands): from 12 s (42 irreducible k-points) to 30 s (1,220 irreducible k-points) on 4 vCPUs (AMD EPYC), summing to 88 s.", "Together these used 3.2 vCPU-hours."]}}